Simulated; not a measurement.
{"property": "hyperfine couplings of a paramagnetic defect, as ESR and ENDOR would see them", "host": "α-Al₂O₃", "formula": "Al2O3", "defect": "Y on a site of Al next to Y on a site of Al", "symbol": "Y_Al–Y_Al", "charge": 2, "spin_S": "1", "method": "Every coupling is calculated by DFT, and not measured, in the plane-wave PAW program VASP 6.6.1 (a patched build), with the tensors as in Szász, Hornos, Marsman and Gali (Phys. Rev. B 88, 075202). Each is under its method's name: the screened hybrid HSE06; DD-PBE0, an unscreened hybrid with a share of 1/ε∞ = 0.322 of exact exchange (with ε∞ from r²SCAN in our DFT code); the meta-GGA r²SCAN; or the GGA PBEsol. With less exact exchange a trapped carrier tends to spread further. The cell has 190 sites, on r²SCAN's lattice from our DFT code, with the Γ point alone, a cutoff of 400 eV and the PAW files Al_GW, O and Y_sv. The starting structure and the spin came from an earlier search over sites, shapes and spins, in r²SCAN and HSE06 in our DFT code. HSE06 relaxed it at that spin, aiming at forces under 0.05 eV/Å. Each method was then made self-consistent at that one structure and spin, from HSE06's orbitals. The contact term includes VASP's perturbative term for the core's polarisation at O, which VASP finds with a GGA's potential in every method. It leaves out the frozen core's polarisation at Al and Y. No zero-field splitting is given, since this method can't give one for spins on heavier atoms or on separate anions. The calculation is scalar-relativistic, with no spin–orbit coupling, and so has no g shift and no orbital term. It has no vibrations either. Nuclear spins, moments and abundances are from EasySpin's table, after Stone (IAEA INDC(NDS)-0658 and 0650).", "lab_check": "For nuclei other than transition-metal guests' own, the method passed its check against 73 measured couplings of 45 centres: HSE06's median error in a coupling's size was 7%, with 65 within 30%. DD-PBE0's was 7%, r²SCAN's 10% and PBEsol's 19%. HSE06's median error in 16 measured quadrupole couplings' sizes was 8%, and 58 of 71 centres had the point group of their source's model. Signs weren't checked, and many of the measured values were read from abstracts or from others' tables. Another 8 measured centres have no finished calculation.", "known_error": "In tests in HSE06 on a few centres, the largest coupling of the atom with the most spin changed by up to 7% in a cell twice as large (5 centres, in SiC, AlN, Si₃N₄ and HfO₂), by up to 3% with a higher cutoff and finer grids (9 centres), and by under 1% when relaxed further (10). In the first two of those tests, weaker couplings changed by up to 11% and 6%. All of those were at the Γ point. For five more centres in smaller cells of InGaZnO₄, In₂O₃ and ZnO, three of them at a mean-value point, the higher cutoff and finer grids changed none by over 4%. In narrower gaps the spin reaches further, and the errors are larger: for Se⁺ in Si, in PBEsol, 512 sites on a mesh changed the nearest Si's coupling by about 20%, and a weaker one by over a factor of two. Each PAW file was tested on a few small radicals or free ions, against all-electron X2C in PySCF in the same functional, with the coupling's operator by our own code. Each isotope below has VASP's error in a for the worst test with s-like spin, and for the worst with pure p or d spin, whose a comes from polarisation alone, where there was such a test. Those errors are percentages of the all-electron HSE06 value, and a positive one lies on the side away from zero. With p or d spin, much of r²SCAN's and PBEsol's difference from HSE06 in a is this error in the core's treatment, so b and the atoms' spins compare the functionals more fairly. The field gradients weren't tested in that way. Quadrupole couplings of B, Zn, Ga, Ge and In may be somewhat off. Searching 61 defects again, with three times the random moves, found a lower state at 7 of their 183 stable charges (4%).", "definitions": "Couplings are for H = S·A·I, with the state's whole spin S, and include the sign of the isotope's magnetic moment. The isotropic part a is the contact term. The axial part b is half of the dipolar principal value of largest size, so an axial tensor has a + 2b along its axis and a − b across it. At g = 2, 28.0 MHz splits a line by 1 mT. Vzz is the electric field gradient's principal value of largest size, and η is |Vxx − Vyy|/|Vzz|. In the methods other than HSE06, b and Vzz are from the principal values whose axes lie nearest to HSE06's. An atom's spin is the net spin, in electrons, of all the space that is nearer to it than to any other atom, so a vacancy's is shared among its neighbours. The parts by angular momentum are those within its PAW sphere, which misses much of a diffuse orbital and can take in some of a neighbour's. Places are in Å from the defect's middle. They and the axes are in the Cartesian frame of the primitive cell below. A small v is a vacancy.", "notes": ["The quadrupole coupling of Al may be somewhat too small, through its PAW file."], "structure_in_HSE06": {"in_words": "One Y lies 0.36 Å from a 6-fold site of Al, with 8 O at 2.07 to 2.99 Å. One Y lies 0.51 Å from a 6-fold site of Al, with 9 O at 2.04 to 2.91 Å. Those two atoms are 3.54 Å apart.", "atoms_as_element_x_y_z_spin": ["Y 0.01 -1.33 -1.16 0.02", "Y -0.01 1.33 1.16 0.00", "O 0.87 3.13 1.51 0.00", "O 1.03 -0.43 1.38 0.01", "O -2.04 1.25 1.54 0.00", "O -1.09 -3.01 -0.63 0.00", "O -1.00 0.47 -0.66 0.28", "O 2.07 -1.65 -0.64 0.15", "O 0.69 -0.07 -2.90 0.00", "O 0.75 -2.69 -2.87 0.01", "O -1.54 -1.42 -2.86 0.01", "O 1.46 1.24 -0.72 0.00", "O -0.79 2.70 -0.80 0.61", "O 3.99 -2.85 -0.87 0.68"]}, "spin_on_all_atoms_by_element": {"HSE06": {"Al": -0.04, "O": 2.03, "Y": 0.01}, "DD-PBE0": {"Al": -0.04, "O": 2.03, "Y": 0.01}, "r²SCAN": {"Al": -0.04, "O": 2.02, "Y": 0.01}, "PBEsol": {"Al": -0.02, "O": 2.0, "Y": 0.02}}, "isotopes": {"⁸⁹Y": {"I": "1/2", "γ/2π_MHz/T": -2.095, "natural_abundance_percent": 100.0, "tests_on_radicals": {"with pure d spin": "none", "with s-like spin": {"all_electron_a_in_HSE06_MHz": -782, "VASP's_error_percent": {"HSE06": 3, "r²SCAN": 4, "PBEsol": 3}}, "VASP's_error_in_b_in_HSE06_percent": 8}}, "¹⁷O": {"I": "5/2", "γ/2π_MHz/T": -5.774, "Q_barn": -0.0256, "natural_abundance_percent": 0.038, "tests_on_radicals": {"with s-like spin": {"all_electron_a_in_HSE06_MHz": -275, "VASP's_error_percent": {"HSE06": 3, "r²SCAN": 15, "PBEsol": 6}}, "with pure p spin": {"all_electron_a_in_HSE06_MHz": -58.8, "VASP's_error_percent": {"HSE06": 5, "r²SCAN": 69, "PBEsol": 19}}, "VASP's_error_in_b_in_HSE06_percent": 2}}, "²⁷Al": {"I": "5/2", "γ/2π_MHz/T": 11.103, "Q_barn": 0.1466, "natural_abundance_percent": 100.0, "tests_on_radicals": {"with s-like spin": {"all_electron_a_in_HSE06_MHz": 640, "VASP's_error_percent": {"HSE06": -1, "r²SCAN": -5, "PBEsol": 0}}, "with pure p spin": {"all_electron_a_in_HSE06_MHz": -118, "VASP's_error_percent": {"HSE06": 4, "r²SCAN": 11, "PBEsol": -4}}, "VASP's_error_in_b_in_HSE06_percent": 0}}}, "about_the_shells": "No symmetry was imposed on the runs. The approximate point group has those of the crystal's operations that keep the nearby atoms within 0.07 Å (0.2 Å in a flexible network, if its bonds match), and the main spins and their couplings within 15%, in HSE06 or on a mesh if one was run. Spins and tensors are averaged over it, since the supercell and its k-point often have less symmetry than the defect. Where they split like nuclei by more than that, the group found is too low. A shell is the nuclei of one element that lie about as far from the defect's middle and whose principal values match within about 5% of the largest, by symmetry or by chance. Its values are their mean, and its place, neighbours and axis are those of one of them. Only the defect's own atoms, those with the most spin and the most strongly coupled are given, and none that lies nearly as close to the defect's image in the next cell. The values are for one frozen structure, whose spin can be gathered on fewer atoms than ESR finds. A real centre that hops or tunnels between like distortions shows their average, and one on another of the host's sites may differ.", "approximate_point_group": "C1", "shells": [{"nucleus": "⁸⁹Y", "count": 1, "role": "the defect's own", "place_Å": "0.01 -1.33 -1.16", "from_the_nearest_atom_with_the_most_spin_Å": 4.27, "neighbours": "8 O at 2.07 to 2.99 Å", "spin_on_each_atom": {"HSE06": 0.015, "DD-PBE0": 0.014, "r²SCAN": 0.017, "PBEsol": 0.019}, "spin_in_its_sphere_in_HSE06": {"s": 0.003, "p": 0.026, "d": 0.016, "f": 0.006}, "isotropic_a_MHz": {"HSE06": -10.4, "DD-PBE0": -10.2, "r²SCAN": -10.1, "PBEsol": -6.67}, "axial_b_MHz": {"HSE06": -1.99, "DD-PBE0": -1.8, "r²SCAN": -2.22, "PBEsol": -2.3}, "principal_values_in_HSE06_MHz": [-14.4, -9.42, -7.43], "axis_of_b_in_HSE06": "0.79 -0.60 -0.12"}, {"nucleus": "⁸⁹Y", "count": 1, "role": "the defect's own", "place_Å": "-0.01 1.33 1.16", "from_the_nearest_atom_with_the_most_spin_Å": 6.14, "neighbours": "9 O at 2.04 to 2.91 Å", "spin_on_each_atom": {"HSE06": -0.005, "DD-PBE0": -0.005, "r²SCAN": -0.004, "PBEsol": -0.001}, "spin_in_its_sphere_in_HSE06": {"s": -0.002, "d": -0.008, "f": 0.001}, "isotropic_a_MHz": {"HSE06": 3.54, "DD-PBE0": 3.95, "r²SCAN": 2.17, "PBEsol": 1.32}, "axial_b_MHz": {"HSE06": -0.48, "DD-PBE0": -0.46, "r²SCAN": -0.6, "PBEsol": -0.71}, "principal_values_in_HSE06_MHz": [4.08, 3.97, 2.59], "axis_of_b_in_HSE06": "-0.33 0.93 -0.20"}, {"nucleus": "¹⁷O", "count": 1, "role": "the one with the most spin in HSE06", "place_Å": "3.99 -2.85 -0.87", "neighbours": "3 Al at 1.87 to 2.02 Å", "spin_on_each_atom": {"HSE06": 0.684, "DD-PBE0": 0.731, "r²SCAN": 0.584, "PBEsol": 0.482}, "spin_in_its_sphere_in_HSE06": {"s": 0.011, "p": 0.574}, "isotropic_a_MHz": {"HSE06": -22.5, "DD-PBE0": -25.5, "r²SCAN": -38.2, "PBEsol": -11.1}, "core's_part_of_a_in_HSE06_MHz": 46.1, "axial_b_MHz": {"HSE06": -54.7, "DD-PBE0": -58.1, "r²SCAN": -47.3, "PBEsol": -38.1}, "principal_values_in_HSE06_MHz": [-132, 32.2, 32.1], "axis_of_b_in_HSE06": "0.67 -0.45 -0.59", "quadrupole_coupling_eQVzz/h_MHz": {"HSE06": -11.7, "DD-PBE0": -12.7, "r²SCAN": -9.59, "PBEsol": -7.29}, "η_in_HSE06": 0.27}, {"nucleus": "¹⁷O", "count": 1, "place_Å": "-0.79 2.70 -0.80", "from_the_nearest_atom_with_the_most_spin_Å": 7.33, "neighbours": "3 Al at 1.89 to 2.01 Å and 1 Y at 2.52 Å", "spin_on_each_atom": {"HSE06": 0.607, "DD-PBE0": 0.647, "r²SCAN": 0.525, "PBEsol": 0.445}, "spin_in_its_sphere_in_HSE06": {"s": 0.01, "p": 0.511}, "isotropic_a_MHz": {"HSE06": -24.0, "DD-PBE0": -27.0, "r²SCAN": -36.7, "PBEsol": -12.5}, "core's_part_of_a_in_HSE06_MHz": 41.1, "axial_b_MHz": {"HSE06": -48.7, "DD-PBE0": -51.8, "r²SCAN": -42.4, "PBEsol": -34.9}, "principal_values_in_HSE06_MHz": [-121, 24.7, 24.6], "axis_of_b_in_HSE06": "0.10 0.88 -0.47", "quadrupole_coupling_eQVzz/h_MHz": {"HSE06": -10.1, "DD-PBE0": -11.0, "r²SCAN": -8.28, "PBEsol": -6.42}, "η_in_HSE06": 0.28}, {"nucleus": "¹⁷O", "count": 1, "place_Å": "-1.00 0.47 -0.66", "from_the_nearest_atom_with_the_most_spin_Å": 6.0, "neighbours": "2 Al at 1.86 to 1.95 Å and 2 Y at 2.13 to 2.25 Å", "spin_on_each_atom": {"HSE06": 0.284, "DD-PBE0": 0.271, "r²SCAN": 0.281, "PBEsol": 0.265}, "spin_in_its_sphere_in_HSE06": {"s": 0.009, "p": 0.248}, "isotropic_a_MHz": {"HSE06": -28.3, "DD-PBE0": -30.4, "r²SCAN": -31.7, "PBEsol": -18.7}, "core's_part_of_a_in_HSE06_MHz": 19.9, "axial_b_MHz": {"HSE06": -23.8, "DD-PBE0": -23.0, "r²SCAN": -23.2, "PBEsol": -21.0}, "principal_values_in_HSE06_MHz": [-75.9, -4.63, -4.29], "axis_of_b_in_HSE06": "-0.09 1.00 0.01", "quadrupole_coupling_eQVzz/h_MHz": {"HSE06": -4.65, "DD-PBE0": -4.5, "r²SCAN": -4.3, "PBEsol": -3.72}, "η_in_HSE06": 0.82}, {"nucleus": "¹⁷O", "count": 1, "place_Å": "2.07 -1.65 -0.64", "from_the_nearest_atom_with_the_most_spin_Å": 2.28, "neighbours": "3 Al at 1.85 to 1.90 Å and 1 Y at 2.15 Å", "spin_on_each_atom": {"HSE06": 0.15, "DD-PBE0": 0.138, "r²SCAN": 0.162, "PBEsol": 0.163}, "spin_in_its_sphere_in_HSE06": {"s": 0.005, "p": 0.133}, "isotropic_a_MHz": {"HSE06": -16.0, "DD-PBE0": -17.1, "r²SCAN": -17.8, "PBEsol": -10.4}, "core's_part_of_a_in_HSE06_MHz": 10.8, "axial_b_MHz": {"HSE06": -13.2, "DD-PBE0": -12.3, "r²SCAN": -14.0, "PBEsol": -13.5}, "principal_values_in_HSE06_MHz": [-42.3, -2.79, -2.73], "axis_of_b_in_HSE06": "0.92 -0.40 -0.04", "quadrupole_coupling_eQVzz/h_MHz": {"HSE06": -2.08, "DD-PBE0": -2.02, "r²SCAN": -1.97, "PBEsol": -1.76}, "η_in_HSE06": 0.7}, {"nucleus": "¹⁷O", "count": 1, "place_Å": "5.46 -2.68 -2.84", "from_the_nearest_atom_with_the_most_spin_Å": 2.46, "neighbours": "4 Al at 1.88 to 2.02 Å", "spin_on_each_atom": {"HSE06": 0.106, "DD-PBE0": 0.09, "r²SCAN": 0.128, "PBEsol": 0.135}, "spin_in_its_sphere_in_HSE06": {"s": 0.003, "p": 0.094}, "isotropic_a_MHz": {"HSE06": -7.36, "DD-PBE0": -7.87, "r²SCAN": -9.74, "PBEsol": -4.35}, "core's_part_of_a_in_HSE06_MHz": 7.7, "axial_b_MHz": {"HSE06": -9.29, "DD-PBE0": -8.11, "r²SCAN": -10.8, "PBEsol": -10.8}, "principal_values_in_HSE06_MHz": [-25.9, 2.01, 1.86], "axis_of_b_in_HSE06": "-0.62 -0.15 0.77", "quadrupole_coupling_eQVzz/h_MHz": {"HSE06": -1.16, "DD-PBE0": -1.29, "r²SCAN": -0.95, "PBEsol": -0.88}, "η_in_HSE06": 0.49}, {"nucleus": "²⁷Al", "count": 1, "place_Å": "4.80 -1.33 -1.60", "from_the_nearest_atom_with_the_most_spin_Å": 1.87, "neighbours": "6 O at 1.83 to 1.98 Å", "spin_on_each_atom": {"HSE06": -0.007, "DD-PBE0": -0.008, "r²SCAN": -0.006, "PBEsol": -0.004}, "spin_in_its_sphere_in_HSE06": {"s": -0.002, "p": -0.004, "d": -0.001}, "isotropic_a_MHz": {"HSE06": -9.57, "DD-PBE0": -10.0, "r²SCAN": -8.42, "PBEsol": -6.74}, "axial_b_MHz": {"HSE06": 0.44, "DD-PBE0": 0.47, "r²SCAN": 0.3, "PBEsol": 0.24}, "principal_values_in_HSE06_MHz": [-10.1, -9.88, -8.7], "axis_of_b_in_HSE06": "0.50 0.75 -0.42", "quadrupole_coupling_eQVzz/h_MHz": {"HSE06": -2.18, "DD-PBE0": -2.23, "r²SCAN": -2.12, "PBEsol": -2.34}, "η_in_HSE06": 0.09}], "agreement_between_methods": {"about": "Each is against HSE06. The overlap is 1 − Σ|s − s′|/Σ(|s| + |s′|) over all atoms, and is 1 where their spins are the same. The counts and the mean are over the shells above that have a principal value of 5 MHz or more in HSE06, and the mean is of the changes' sizes, in the principal value whose axis lies nearest to that of HSE06's largest.", "DD-PBE0": {"overlap_of_the_atoms'_spins": 0.96, "shells_with_the_same_sign_of_a": "7 of 7", "same_strongest_shell": true, "mean_change_in_the_largest_principal_value_percent": 5}, "r²SCAN": {"overlap_of_the_atoms'_spins": 0.91, "shells_with_the_same_sign_of_a": "7 of 7", "same_strongest_shell": true, "mean_change_in_the_largest_principal_value_percent": 7}, "PBEsol": {"overlap_of_the_atoms'_spins": 0.82, "shells_with_the_same_sign_of_a": "7 of 7", "same_strongest_shell": true, "mean_change_in_the_largest_principal_value_percent": 22}}, "host_crystal": {"space_group": "R-3c", "primitive_cell_Å": ["-4.7596 0.0000 0.0000", "2.3798 -4.1219 0.0000", "-2.3798 1.3740 4.3321"], "supercell_matrix": [[-2, -3, -1], [0, 2, -1], [3, 0, -1]], "nearest_image_Å": 12.7}, "run_times": ["a rough start in PBEsol or PBEsol+U, an HSE06 relaxation, and the couplings in HSE06 and then in the three other methods, in VASP (190 atoms): 4,170 s on 16 vCPUs (Intel Xeon)."]}